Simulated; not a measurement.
{"formula": "PtO2", "space_group": "Pnnm", "property": "dielectric response", "method": {"name": "r²SCAN perturbation theory, at 0 K", "program": "dft"}, "notes": ["In our tests on crystals that have gaps under 1.5 eV and no Pb or Bi, the electronic permittivity was up to 40% off.", "The indices and the reflectance, at normal incidence, hold well below the gap and above the vibrations, and the polarisability is by Clausius and Mossotti's relation. A single permittivity is a mean over directions, and the single index and the reflectance follow from the mean electronic permittivity. The principal indices are listed lowest first, and the birefringence is their spread.", "Tensors have x along a and y in the plane of a and b, and a Born tensor is that of the atom at its site's listed position, with a row for each direction of the field.", "The listed frequencies are harmonic, at Γ and transverse, with each degenerate set given once. Stability away from Γ wasn't calculated.", "The values leave out spin–orbit coupling.", "The remaining notes are on the crystal's structure and ground state.", "The measured crystal that matches it was made under high pressure, and may be only metastable at normal pressure."], "caution": "Some of these results are doubtful; see the notes after them.", "values": {"static_permittivity": 15.1, "electronic_permittivity": 13.7, "ionic_permittivity": 1.35, "refractive_index": 3.7, "principal_refractive_indices": [3.631, 3.721, 3.752], "birefringence": 0.121, "reflectance_below_the_gap": 0.33, "electronic_polarisability_Å3_per_formula_unit": 6.21, "static_permittivity_tensor": [[14.7, 0, 0], [0, 15.2, 0], [0, 0, 15.2]], "electronic_permittivity_tensor": [[13.2, 0, 0], [0, 13.8, 0], [0, 0, 14.1]], "born_charges_e": [{"site": "Pt", "mean": 2.59, "tensor": [[2.25, 1.63, 0], [0.89, 2.4, 0], [0, 0, 3.1]]}, {"site": "O", "mean": -1.29, "tensor": [[-1.13, -0.89, 0], [-0.95, -1.2, 0], [0, 0, -1.55]]}], "infrared_active_frequencies_cm-1": [216, 220, 358, 378, 676, 688, 709], "permittivity_that_each_adds": [0.08, 0.2, 0.05, 0.03, 0.39, 0.33, 0.27], "other_optical_frequencies_cm-1": [177, 255, 378, 571, 587, 663, 702, 712], "highest_polar_longitudinal_frequency_cm-1": 731}, "measured": ["Measured on PtO2 (α, P-3m1): highest zone-centre phonon 560 cm⁻¹ (Eg, highest of Raman-active modes only, Raman scattering)."], "structure": {"cell": {"a": 4.53, "b": 4.51, "c": 3.147}, "sites": [["Pt", "2a", 0, 0, 0], ["O", "4g", 0.2621, 0.3578, 0]], "relaxed_in": "r²SCAN", "starting_structure": "a measured one from the Crystallography Open Database"}, "ground_state": {"method": "r²SCAN", "program": "dft", "energy_above_hull_meV_per_atom": 0, "magnetic_order": "none"}, "notes_on_the_results": {"notes": ["The k-mesh may be coarse for the vibrations. It wasn't refined further, since a small error in their forces would change the static permittivity by under 4%.", "The least direct gap is only 1.09 eV in r²SCAN, whose gaps are usually too narrow, so the electronic permittivity and the figures that follow from it may be too large. In our tests r²SCAN's ε∞ was 7% above measurement in GaAs, but 29% in Cu₂O, whose band edge has d states.", "Of the 1.35 that the ions add to the mean permittivity, 0.39 comes from the vibration at 676 cm⁻¹ (kinetic energy 86% O and 14% Pt), 0.33 from that at 688 cm⁻¹ (91% O) and 0.27 from that at 709 cm⁻¹ (93% O). The lowest vibration that adds 0.1 or more is at 220 cm⁻¹ (99% Pt), and adds 0.20. The polar vibrations' mean frequency, weighted by what each adds and taken over inverse squares, is 398 cm⁻¹.", "The lowest optical vibration's kinetic energy is 97% Pt, and the highest one's 100% O.", "The structure's symmetry forbids piezoelectricity.", "The remaining notes are on the crystal's structure and ground state.", "In our tests on compounds of Rh, Ir, Pd, Pt or Au with oxygen or a halogen, so narrow a gap in r²SCAN was typically 45 to 65% narrower than HSE06's, which may itself be too wide."], "on_the_method": {"known_error": "In our tests against measurements, in r²SCAN, electronic permittivities over 5, in transition metals' compounds, were typically 16% too high (12 crystals), and static ones under 20 in those compounds were 13% off (10, mostly measured at room temperature)."}}, "run_times": {"this_property": ["r²SCAN DFPT Γ-point phonons, permittivity and Born charges with their ground state (6 atoms, 350 k-points, further k-points of its own for the field's response): 16 s on 16 vCPUs (AMD EPYC)."]}}